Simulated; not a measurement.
{"formula": "NiAl", "space_group": "Pm-3m", "property": "relaxed structure and ground state", "method": {"name": "r²SCAN", "program": "dft", "in_general": "The crystal is relaxed with density functional theory in a plane-wave PAW code, using r²SCAN, a meta-GGA functional, with spin. DFT starts from a learned potential's guess (PET-MAD or PET-OMat) where that lies near the starting structure, and from the starting structure too where the guess goes far. A few collinear magnetic orders are tried wherever a moment survives, and the relaxation keeps the starting symmetry unless such an order lowers it. All this is at 0 K, for perfectly ordered crystals, without zero-point energy, spin–orbit coupling, a Hubbard U or long-range dispersion forces."}, "values": {"volume_Å3_per_atom": 11.74, "density_g_per_cm3": 6.06, "formation_energy_eV_per_atom": -0.676, "cohesive_energy_eV_per_atom": 4.8, "band_gap_eV": 0.0, "magnetic_order": "none"}, "structure": {"cell": {"a": 2.863}, "sites": [["Ni", "1a", 0, 0, 0], ["Al", "1b", 0.5, 0.5, 0.5]], "relaxed_in": "r²SCAN", "starting_structure": "a measured one from the Crystallography Open Database", "before_relaxation": {"space_group": "Pm-3m", "cell": {"a": 2.881}, "sites": [["Ni", "1a", 0, 0, 0], ["Al", "1b", 0.5, 0.5, 0.5]]}}, "measured": ["Measured at an unlisted temperature: a = 2.881 Å (Wyckoff, Crystal Structures, volume 1, 1963; COD 9008802). The relaxed volume is 1.9% smaller."], "notes_on_the_results": {"notes": ["Relaxed NiAl: space group Pm-3m, 2 atoms in the primitive cell, 11.74 Å³ per atom, 6.06 g/cm³", "Neighbours: Ni has 8 Al at 2.48 Å and 6 Ni at 2.86 Å. Al has 8 Ni at 2.48 Å and 6 Al at 2.86 Å.", "Formation energy: −0.676 eV per atom, from ferromagnetic fcc Ni (space group Fm-3m) and fcc Al (space group Fm-3m).", "Cohesive energy: 4.80 eV per atom, from free atoms. The elements' own are Ni 4.65, Al 3.59. The calculated values leave out spin–orbit coupling.", "Magnetism: no moments. No lower state came from starting with parallel spins.", "Band gap (r²SCAN): none, so it is a metal. The density of states at the Fermi level, averaged over about 0.1 eV, is 0.39 per eV per atom."]}, "run_times": {"this_calculation": ["r²SCAN single point, 4 runs (2 atoms): from 4 s (2,916 k-points, light settings) to 15 s (2,916 k-points, spin-polarised, light settings) on 4 vCPUs (Intel Xeon), summing to 37 s.", "r²SCAN relaxation, 2 runs (2 atoms, 4 steps): 21 s (3,456 k-points) and 37 s (9,826 k-points) on 4 vCPUs (Intel Xeon).", "r²SCAN single point with band energies (2 atoms, 2,048 k-points, bands at 288 k-points): 7 s on 4 vCPUs (Intel Xeon).", "Together these used 6.8 vCPU-minutes."]}}